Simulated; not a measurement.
{"material": "amorphous SiO₂/largely crystalline HfO₂ with an oxide layer of 75% Pb and 25% Sc", "family": "dipole layers between amorphous silica and largely crystalline hafnia", "design": {"dopant": "Sc", "codopant": "Pb", "share": 75}, "added_cations_1e14_per_cm2": {"Pb": 5.44, "Sc": 1.81}, "method": "Learned potentials made this structure. NEP89 quenched the two films, and PET-MAD relaxed them, and then, with every mass set to 25 u, melted the middle of the stack at 5000 K, held it at 3200 K for 4.5 ps, cooled it to 1400 K in 9 ps and then to 100 K, and relaxed it. r²SCAN at 500 eV (PAW, Γ point, dipole correction) then relaxed it for up to 12 steps, towards 0.12 eV/Å. Atoms tagged 0 stayed where the potentials put them, and those tagged 2 moved as one body. The undoped stacks' and crystalline oxides' values were calculated beforehand in the DFT code, with the same PAW files. A threshold shift is the vacuum step of a blank, which is the same stack with a layer of HfO₂, less this stack's.", "check_against_measurements": "This method missed its check: for six elements, differences between mean shifts were 0.32 V off, where 0.25 was allowed and predicting no change gives 0.44. That supports a large change's direction, and not its size. The other quantities are unchecked. No measured shift was compared for Pb. Measured with Sc alone, in other stacks: −0.05 V for a whole film of its oxide, with fixed charge taken out (Adachi et al., ECS Transactions 11(4), 157, 2007).", "limits": "There is no silicon channel, gate metal or fixed charge, and the layer was put at the interface by hand. The potentials have no explicit long-range electrostatics. PET-MAD's energies favour large dipoles more than r²SCAN's do, so it probably exaggerates differences between layers. The slab's free faces can set its gap. The melt's height is fixed by an assumed volume for each oxide, which the added thickness mostly repeats.", "note": "This is one small glass. Its step scatters from glass to glass by 0.6 to 1.2 V, depending on the layer, so only the mean of many is a prediction. A state's shares are as the DFT code divides it among the atoms, and another division would give other shares.", "zero_of_the_shifts": "The blank only adds HfO₂ to HfO₂, which should shift nothing, yet its vacuum step lies 0.26 ± 0.05 V from that of the stack with no layer, for an unknown cause. So the zero of these shifts is unsure by about that much, and those from the blank were mostly more negative than the measured ones.", "threshold_shift_of_all_cells_V": {"mean": -0.781, "standard_error": 0.069, "cells": 127, "mean_from_the_stack_with_no_layer": -0.507}, "r2SCAN": {"vacuum_step_hafnia_less_silica_eV": -1.284, "slab_gap_eV": 3.722, "highest_filled_state_shares": {"O": 0.76, "Si": 0.01, "Hf": 0.02, "Sc": 0.01, "Pb": 0.2}, "lowest_empty_state_shares": {"O": 0.47, "Si": 0.0, "Hf": 0.53, "Sc": 0.0, "Pb": 0.0}, "threshold_shift_V": -0.361, "largest_force_left_eV_per_angstrom": 0.1, "dopants": {"Pb": {"effective_coordination_number": 3.95, "oxygen_bond_angstrom": 2.406, "share_of_its_oxygens_on_Si": 0.23, "share_of_its_oxygens_on_Hf": 0.77}, "Sc": {"effective_coordination_number": 4.73, "oxygen_bond_angstrom": 2.043, "share_of_its_oxygens_on_Si": 0.5, "share_of_its_oxygens_on_Hf": 0.5}}, "Si_O_Si_bridges": 45, "oxygens_on_one_Si": 6, "O_O_bonds": 0}, "structure_from_the_learned_potentials": {"cell_angstrom": [10.5, 10.5, 29.0], "elements": "O O O O O O Si Si Si O O O Si O Si Si Si Si O O O O O Si O O O Si O O Si O O O Si O O O Si O O Si O O O O O Si Si O Si O O O O O Si O O Si O Si O Si Si Si O O Si O O O O Hf Hf O Hf Hf O O Hf O O O Hf O O O O O O O Hf O Hf O O O O O Hf Hf O O O Hf Hf Hf O Hf O Hf O O O Hf O Hf O O O O O Hf O O O O O Hf O O Hf O Hf O O O Hf O O Hf Hf O Sc O Pb Pb O O O Pb O Pb O O O Pb Pb O Sc", "tags": "11001100000011010001100001110101101101101100000100001011100001010101011112222112122221212122212121222122211211112112121221211112221211111111221211111111111111111", "positions_angstrom": [[0.306, 5.154, 12.567], [1.255, 6.746, 10.798], [2.245, 6.961, 5.797], [9.739, 0.756, 5.01], [1.036, 1.304, 10.988], [7.574, 10.348, 9.663], [4.377, 3.445, 6.578], [8.325, 4.834, 6.359], [2.793, 5.748, 6.726], [3.972, 4.904, 5.946], [1.731, 2.239, 8.649], [9.006, 8.667, 5.338], [5.664, 9.307, 11.921], [2.765, 7.244, 12.91], [6.05, 4.673, 8.587], [7.973, 0.344, 11.176], [5.438, 9.182, 6.415], [8.047, 7.608, 6.135], [8.058, 1.578, 6.781], [3.162, 2.679, 10.797], [3.515, 7.783, 10.358], [2.16, 9.079, 7.548], [0.265, 2.458, 6.587], [9.608, 6.411, 8.37], [4.755, 3.789, 8.139], [6.902, 3.915, 9.735], [1.689, 5.129, 15.022], [0.528, 10.278, 11.016], [3.973, 8.956, 5.74], [7.817, 4.304, 12.275], [6.451, 1.424, 6.659], [7.574, 1.917, 11.336], [3.666, 5.212, 10.495], [10.213, 9.863, 7.218], [0.353, 5.422, 10.926], [0.87, 3.979, 10.377], [1.187, 9.284, 5.14], [5.595, 6.144, 9.157], [3.826, 3.962, 11.506], [9.506, 5.06, 7.472], [9.588, 5.882, 9.95], [1.47, 4.452, 13.545], [5.422, 9.258, 8.058], [1.712, 4.614, 7.197], [3.032, 2.526, 6.465], [6.487, 8.022, 6.008], [5.645, 2.652, 5.947], [4.024, 6.467, 9.516], [9.346, 2.083, 5.921], [3.34, 6.514, 8.038], [2.411, 8.58, 6.012], [6.914, 4.845, 7.206], [5.878, 7.687, 12.093], [8.411, 7.38, 7.744], [0.439, 9.601, 9.581], [9.504, 10.442, 11.578], [1.67, 2.565, 10.214], [0.404, 7.352, 8.141], [8.251, 6.157, 5.422], [1.647, 2.975, 7.22], [6.047, 0.08, 5.855], [2.291, 7.788, 11.488], [5.942, 1.275, 8.192], [6.908, 3.42, 11.29], [10.173, 9.781, 5.597], [6.014, 10.374, 9.101], [8.738, 3.546, 5.437], [5.216, 10.059, 10.503], [0.667, 8.96, 8.162], [5.356, 3.539, 11.824], [1.546, 9.252, 11.783], [2.934, 4.323, 12.818], [2.352, 1.416, 16.673], [1.995, 4.554, 22.457], [8.992, 4.548, 22.463], [0.243, 0.413, 22.166], [0.248, 7.138, 23.558], [3.594, 4.914, 18.981], [5.333, 10.1, 20.398], [7.246, 5.663, 22.178], [5.373, 8.662, 17.065], [7.246, 0.414, 22.172], [5.498, 5.994, 23.99], [0.228, 3.134, 21.974], [3.744, 1.885, 23.558], [0.55, 2.028, 18.961], [1.993, 0.745, 23.975], [0.949, 2.997, 14.048], [5.492, 3.182, 23.943], [5.845, 2.024, 18.89], [2.003, 8.438, 23.922], [3.762, 8.387, 21.97], [0.24, 1.886, 23.557], [4.113, 8.145, 15.558], [3.753, 7.14, 23.558], [4.557, 5.196, 17.278], [8.999, 8.435, 23.935], [3.565, 9.512, 18.057], [1.999, 5.998, 23.981], [1.987, 3.184, 23.924], [5.499, 9.799, 22.454], [9.718, 1.242, 17.605], [8.995, 0.74, 23.983], [3.748, 0.414, 22.164], [5.503, 8.436, 23.933], [8.624, 6.276, 17.319], [4.658, 1.792, 20.441], [5.498, 4.549, 22.466], [8.165, 5.087, 15.567], [0.422, 3.963, 19.382], [5.503, 7.836, 18.989], [2.112, 0.486, 18.423], [5.49, 0.739, 23.981], [8.307, 7.416, 18.978], [0.361, 10.103, 17.884], [7.242, 1.886, 23.565], [5.292, 4.098, 20.244], [8.994, 9.799, 22.456], [9.801, 7.561, 16.285], [9.001, 5.992, 23.987], [3.752, 3.135, 21.977], [7.184, 4.865, 18.02], [3.75, 5.662, 22.173], [7.266, 3.612, 19.508], [3.139, 1.908, 19.434], [3.009, 6.764, 19.28], [2.025, 4.491, 20.38], [8.986, 3.183, 23.941], [7.24, 3.132, 21.98], [1.997, 9.804, 22.45], [10.28, 5.431, 18.074], [0.245, 5.66, 22.172], [3.762, 8.501, 19.826], [8.349, 0.7, 16.16], [7.216, 8.875, 19.727], [6.906, 9.872, 18.031], [5.652, 5.751, 14.31], [8.94, 9.72, 20.325], [6.118, 4.864, 16.078], [5.367, 0.006, 16.094], [0.242, 8.385, 21.972], [7.251, 7.14, 23.565], [6.582, 1.267, 17.093], [7.252, 8.384, 21.975], [1.604, 3.168, 16.104], [4.587, 9.519, 13.102], [7.611, 6.263, 13.192], [3.421, 10.324, 14.873], [7.106, 10.017, 12.276], [2.144, 9.736, 20.264], [6.91, 7.471, 16.415], [8.407, 8.961, 15.271], [10.217, 2.775, 16.467], [0.041, 8.274, 19.584], [9.022, 4.264, 20.263], [8.194, 2.128, 18.48], [6.244, 2.899, 15.974], [8.933, 3.046, 14.566], [1.499, 6.652, 16.67], [2.054, 4.225, 17.847], [4.518, 7.379, 13.714]]}, "structure_after_r2SCAN": {"cell_angstrom": [10.5, 10.5, 29.0], "elements": "O O O O O O Si Si Si O O O Si O Si Si Si Si O O O O O Si O O O Si O O Si O O O Si O O O Si O O Si O O O O O Si Si O Si O O O O O Si O O Si O Si O Si Si Si O O Si O O O O Hf Hf O Hf Hf O O Hf O O O Hf O O O O O O O Hf O Hf O O O O O Hf Hf O O O Hf Hf Hf O Hf O Hf O O O Hf O Hf O O O O O Hf O O O O O Hf O O Hf O Hf O O O Hf O O Hf Hf O Sc O Pb Pb O O O Pb O Pb O O O Pb Pb O Sc", "tags": "11001100000011010001100001110101101101101100000100001011100001010101011112222112122221212122212121222122211211112112121221211112221211111111221211111111111111111", "positions_angstrom": [[0.29, 5.294, 12.49], [1.259, 6.81, 10.696], [2.245, 6.961, 5.797], [9.739, 0.756, 5.01], [0.964, 1.36, 10.969], [7.55, 10.358, 9.668], [4.377, 3.445, 6.578], [8.325, 4.834, 6.359], [2.793, 5.748, 6.726], [3.972, 4.904, 5.946], [1.731, 2.239, 8.649], [9.006, 8.667, 5.338], [5.589, 9.47, 11.872], [2.733, 7.303, 12.839], [6.05, 4.673, 8.587], [7.953, 0.413, 11.16], [5.438, 9.182, 6.415], [8.047, 7.608, 6.135], [8.058, 1.578, 6.781], [3.13, 2.708, 10.824], [3.518, 7.832, 10.304], [2.16, 9.079, 7.548], [0.265, 2.458, 6.587], [9.608, 6.411, 8.37], [4.755, 3.789, 8.139], [6.919, 3.928, 9.716], [1.658, 5.389, 14.879], [0.495, 10.322, 10.99], [3.973, 8.956, 5.74], [7.783, 4.433, 12.237], [6.451, 1.424, 6.659], [7.62, 2.0, 11.32], [3.666, 5.235, 10.455], [10.213, 9.863, 7.218], [0.357, 5.489, 10.863], [0.874, 4.035, 10.338], [1.187, 9.284, 5.14], [5.608, 6.156, 9.144], [3.826, 4.004, 11.485], [9.506, 5.06, 7.472], [9.559, 5.917, 9.94], [1.469, 4.629, 13.455], [5.422, 9.258, 8.058], [1.712, 4.614, 7.197], [3.032, 2.526, 6.465], [6.487, 8.022, 6.008], [5.645, 2.652, 5.947], [4.041, 6.496, 9.501], [9.346, 2.083, 5.921], [3.34, 6.514, 8.038], [2.411, 8.58, 6.012], [6.914, 4.845, 7.206], [5.801, 7.866, 12.008], [8.411, 7.38, 7.744], [0.422, 9.635, 9.56], [9.468, 10.448, 11.564], [1.651, 2.603, 10.208], [0.404, 7.352, 8.141], [8.251, 6.157, 5.422], [1.647, 2.975, 7.22], [6.047, 0.08, 5.855], [2.281, 7.846, 11.416], [5.942, 1.275, 8.192], [6.914, 3.49, 11.282], [10.173, 9.781, 5.597], [5.999, 10.394, 9.085], [8.738, 3.546, 5.437], [5.149, 10.202, 10.458], [0.667, 8.96, 8.162], [5.352, 3.56, 11.791], [1.529, 9.304, 11.741], [2.948, 4.421, 12.783], [2.42, 1.826, 16.475], [1.925, 5.096, 22.18], [8.922, 5.09, 22.186], [0.173, 0.954, 21.888], [0.179, 7.679, 23.281], [3.518, 5.371, 18.741], [5.27, 10.596, 20.13], [7.176, 6.205, 21.901], [5.351, 9.092, 16.82], [7.176, 0.956, 21.895], [5.428, 6.536, 23.712], [0.158, 3.676, 21.697], [3.675, 2.426, 23.281], [0.508, 2.455, 18.778], [1.923, 1.286, 23.698], [0.927, 3.194, 13.972], [5.422, 3.724, 23.666], [5.732, 2.536, 18.589], [1.934, 8.979, 23.644], [3.692, 8.928, 21.693], [0.17, 2.428, 23.28], [4.006, 8.468, 15.456], [3.683, 7.682, 23.28], [4.497, 5.515, 17.034], [8.929, 8.977, 23.658], [3.535, 9.997, 17.821], [1.929, 6.54, 23.704], [1.917, 3.726, 23.647], [5.429, 10.341, 22.176], [9.615, 1.636, 17.502], [8.925, 1.281, 23.706], [3.678, 0.956, 21.886], [5.433, 8.978, 23.656], [8.588, 6.757, 17.011], [4.598, 2.311, 20.174], [5.428, 5.09, 22.189], [8.114, 5.504, 15.324], [0.346, 4.428, 19.126], [5.464, 8.278, 18.749], [2.066, 0.949, 18.22], [5.42, 1.281, 23.704], [8.271, 7.914, 18.676], [0.342, 10.535, 17.652], [7.172, 2.428, 23.288], [5.224, 4.605, 19.972], [8.924, 10.34, 22.179], [9.788, 7.975, 15.953], [8.932, 6.534, 23.71], [3.683, 3.677, 21.7], [7.146, 5.336, 17.756], [3.68, 6.203, 21.896], [7.2, 4.099, 19.264], [3.068, 2.43, 19.202], [2.969, 7.251, 18.97], [1.924, 5.025, 20.12], [8.916, 3.724, 23.664], [7.171, 3.674, 21.703], [1.927, 10.345, 22.173], [10.212, 5.906, 17.806], [0.175, 6.202, 21.895], [3.715, 8.98, 19.554], [8.313, 1.114, 15.983], [7.168, 9.328, 19.488], [6.829, 10.341, 17.825], [5.63, 6.036, 14.14], [8.882, 10.243, 20.028], [6.085, 5.162, 15.886], [5.315, 0.41, 15.826], [0.173, 8.927, 21.695], [7.181, 7.681, 23.288], [6.512, 1.662, 16.87], [7.182, 8.926, 21.698], [1.545, 3.522, 15.982], [4.5, 9.706, 13.022], [7.606, 6.495, 13.041], [3.314, 10.683, 14.713], [7.03, 10.166, 12.269], [2.091, 10.228, 20.012], [6.921, 8.024, 16.082], [8.437, 9.428, 14.923], [10.144, 3.167, 16.386], [-0.008, 8.74, 19.312], [8.947, 4.777, 19.998], [8.092, 2.559, 18.323], [6.264, 3.242, 15.658], [8.884, 3.33, 14.433], [1.459, 7.063, 16.405], [1.968, 4.664, 17.647], [4.462, 7.623, 13.661]]}, "run_times": ["melt and quench of 2 cells with the learned potential PET-MAD, 64 runs (161 atoms): 2,574 to 8,389 s each on 4 vCPUs (AMD EPYC, Intel Xeon).", "r²SCAN relaxation, 128 runs (161 atoms): 114 to 1,259 s each on 16 vCPUs (AMD EPYC, Intel Xeon).", "HSE06 single point, 4 runs (161 atoms): 429 to 962 s each on 16 vCPUs (AMD EPYC, Intel Xeon)."]}